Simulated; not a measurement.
{"formula": "Ni2FeTe2", "space_group": "P2_1/m", "property": "relaxed structure and formation energy", "method": {"name": "r²SCAN", "program": "dft", "known_error": "On magnetic metals in our tests, it missed measured formation enthalpies by 0.08 eV per atom and volumes by 2% on average. Its competing phases and elements may have used any of our builds. Put on one zero, their energies agreed within 0.13 meV per atom in nine of ten, but about one magnetic run in fifty ended in another state."}, "notes": ["A learned potential took the relaxation's first steps, and DFT finished it. No distortion of lower symmetry was looked for, except any that an order of spins or orbitals brings, so the crystal may be unstable against one.", "The values with spin–orbit coupling rest on a further run, with no atom moved and the spins started along c. All the others leave it out.", "The hull is built from a list of measured and predicted phases of these elements, in the same method. Most of those were relaxed by a learned potential and then loosely by DFT, which in a few left the potential's cell as it was.", "In our tests the cohesive energies of 22 transition metals missed by 0.4 eV per atom on average, and a compound carries its elements' errors in proportion.", "The states at the Fermi level are averaged over about 0.1 eV.", "A label such as Ni1 counts that element's sites, in the structure's order.", "The formation energy is relative to ferromagnetic fcc Ni, ferromagnetic bcc Fe and trigonal Te.", "Our list of phases has no other structure of this formula, so none was compared.", "r²SCAN can give a metal moments that are too large, or that the real one lacks, and can choose the wrong order."], "caution": "Some of these results are doubtful; see the notes after them.", "values": {"formation_energy_eV_per_atom": -0.115, "energy_above_hull_meV_per_atom": 63, "cohesive_energy_eV_per_atom": 3.82, "band_gap_eV": 0.0, "states_at_fermi_level_per_eV_per_atom": 0.44, "unenhanced_sommerfeld_coefficient_mJ_per_K2_per_mol_of_atoms": 1.03, "density_g_per_cm3": 7.84, "volume_Å3_per_atom": 18.15, "magnetic_order": "ferromagnetic", "kind_of_order_is_decided_in_this_method": false, "net_moment_μB_per_formula_unit": 2.98, "formation_energy_with_spin_orbit_eV_per_atom": -0.106, "band_gap_with_spin_orbit_eV": 0.0, "states_at_fermi_level_with_spin_orbit_per_eV_per_atom": 0.45, "dimensions_of_bonding": 3, "is_polar": false, "nearest_neighbours_Å": {"Ni–Te": 2.51, "Fe–Fe": 2.57, "Ni–Fe": 2.58}, "neighbours": {"Ni1": "4 Te (1 at 2.51, 2 at 2.57 and 1 at 2.60 Å), 3 Ni (1 at 2.59 and 2 at 2.77 Å) and 2 Fe at 2.64 Å", "Ni2": "3 Fe (1 at 2.58 and 2 at 2.69 Å), 1 Ni at 2.59 Å and 5 Te (1 at 2.63, 2 at 2.65 and 2 at 2.70 Å)", "Fe": "2 Fe at 2.57 Å, 5 Ni (1 at 2.58, 2 at 2.64 and 2 at 2.69 Å) and 4 Te (1 at 2.62, 2 at 2.69 and 1 at 2.71 Å)", "Te1": "5 Ni (1 at 2.51, 2 at 2.57 and 2 at 2.65 Å) and 1 Fe at 2.62 Å", "Te2": "4 Ni (1 at 2.60, 1 at 2.63 and 2 at 2.70 Å) and 3 Fe (2 at 2.69 and 1 at 2.71 Å)"}, "lowest_mixture_of_other_formulas": [{"formula": "Ni3Te4", "space_group": "Fd-3m", "share_of_atoms": 0.7, "formation_energy_eV_per_atom": -0.221, "structure_is_by_analogy": true}, {"formula": "FeNi", "space_group": "P4/mmm", "share_of_atoms": 0.171, "formation_energy_eV_per_atom": -0.105, "structure_is_from": "the Materials Project"}, {"formula": "Fe8Ni", "space_group": "I4/mmm", "share_of_atoms": 0.129, "formation_energy_eV_per_atom": -0.044, "structure_is_from": "Alexandria"}], "energy_above_that_mixture_meV_per_atom": 63}, "structure": {"cell": {"a": 6.451, "b": 3.781, "c": 7.441, "beta": 90.03}, "sites": [["Ni", "2e", 0.008, 0.25, 0.1356], ["Ni", "2e", 0.711, 0.25, 0.3689], ["Fe", "2e", 0.9918, 0.25, 0.6167], ["Te", "2e", 0.2612, 0.25, 0.8798], ["Te", "2e", 0.3039, 0.25, 0.3726]], "relaxed_in": "r²SCAN", "before_relaxation": {"source": "a calculated one, made by putting other elements into a structure from the Materials Project or the Crystallography Open Database and relaxing it with the learned potential PET-OMat", "space_group": "P2_1/m", "cell": {"a": 6.132, "b": 3.822, "c": 7.584, "beta": 91.21}, "sites": [["Ni", "2e", 0.0061, 0.25, 0.1243], ["Ni", "2e", 0.7131, 0.25, 0.3618], ["Fe", "2e", 0.9963, 0.25, 0.6163], ["Te", "2e", 0.2762, 0.25, 0.8777], ["Te", "2e", 0.2913, 0.25, 0.3732]]}}, "notes_on_the_results": {"notes": ["Through its 4 Te, Ni1 shares edges with 3 Ni and 2 Fe, and corners with 9 Ni (Ni–Te–Ni 95 to 137°) and 2 Fe. Through its 5 Te, Ni2 shares edges with 5 Ni and 3 Fe, and corners with 7 Ni (Ni–Te–Ni 117 to 137°) and 5 Fe. Through its 4 Te, Fe shares edges with 5 Ni and 2 Fe, and corners with 7 Ni and 2 Fe (Fe–Te–Fe 89°).", "The magnetic order is undecided, since the lowest states are too close to rank with confidence."]}, "run_times": {"relaxation_and_ground_state": ["The learned potential PET-OMat, first guess at the structure, which DFT may not use (10 atoms): 13 s on 4 vCPUs (AMD EPYC).", "r²SCAN single point, 20 runs: from 15 s (10 atoms, 48 k-points, spin-polarised) to 3.0 min (20 atoms, 128 k-points, spin-polarised, light settings) on 4 vCPUs, summing to 22 min.", "r²SCAN single point (40 atoms, 64 k-points, spin-polarised, light settings): 1.9 min on 16 vCPUs (AMD EPYC).", "r²SCAN relaxation, 2 runs (10 atoms, spin-polarised, 7 steps): 1.8 min (210 k-points) and 5.2 min (216 k-points) on 4 vCPUs.", "r²SCAN relaxation (20 atoms, 120 k-points, spin-polarised, 6 steps): 26 s on 16 vCPUs (AMD EPYC).", "r²SCAN single point with band energies (10 atoms, 480 k-points, bands at 334 k-points, spin-polarised): 2.1 min on 4 vCPUs (Intel Xeon 6975P-C).", "r²SCAN single point with density of states (10 atoms, 96 k-points, 768-point k-mesh for the density of states, spin-polarised): 28 s on 16 vCPUs (Intel Xeon).", "r²SCAN+SOC single point with density of states (10 atoms, 96 k-points, 768-point k-mesh for the density of states): 4.5 min on 16 vCPUs (AMD EPYC).", "Together these used 4.0 vCPU-hours."]}}